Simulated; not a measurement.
{"formula": "Sr2ZnMoO6", "space_group": "I4/m", "property": "point defect", "of": {"defect": "La on Sr's site"}, "method": {"name": "r²SCAN supercell at one k-point, searched from several starting structures in PBEsol, corrected for its size, and set against HSE06's band edges", "program": "VASP 6.6.1, with our DFT code for the band edges and the permittivity, and pydefect 0.10.1 for the correction"}, "notes": ["Charges from +1 to −1 were calculated, in a supercell of 60 atoms whose images lie 9.7 Å apart. There, at one mean-value k-point, away from Γ, VASP relaxed ten defect structures with PBEsol, and then, with r²SCAN, the best at each charge that the defect held. A relaxation stops, often at its first step in the second functional, once it is predicted to gain under 4 meV more in the first or 8 meV in the second, and that gain is counted. One that runs out of steps may have up to 50 meV left. The size correction (after Kumagai and Oba) uses a static permittivity of 30 to 37 by axis.", "Only the nearest neighbours are listed, so longer bonds may be left out. In such a compound of Mo, HSE06's gap may be too wide as well as too narrow, and the levels' depths err with it. The edges' error also passes into the formation energies of charged states, and of those with a shallow or localised carrier.", "The remaining notes are on the crystal's structure and ground state.", "The gap in r²SCAN is typically 20 to 30% too narrow, by our tests."], "caution": "Some of these results are doubtful; see the notes after them.", "structure": {"cell": {"a": 5.562, "c": 8.019}, "sites": [["Sr", "4d", 0, 0.5, 0.25], ["Zn", "2a", 0, 0, 0], ["Mo", "2b", 0, 0, 0.5], ["O", "4e", 0, 0, 0.2607], ["O", "8h", 0.2189, 0.302, 0]], "relaxed_in": "r²SCAN", "starting_structure": "a measured one from the Crystallography Open Database"}, "values": {"host_band_gap_eV": 3.64, "stable_charges": [1, 0], "further_charges_may_be_stable": true, "transition_levels": [{"charges": "+1/0", "above_valence_band_eV": 3.03, "below_conduction_band_eV": 0.62, "kind": "electron localised at the defect"}], "formation_energy_with_fermi_level_at_valence_band_top_eV": {"+1": -2.96, "0": 0.06}, "formation_energy_with_fermi_level_in_mid_gap_eV": -1.14, "growth_for_these_energies": {"favours_the_defect": "most", "chemical_potentials_from_elements_at_0_K_eV": {"La": -4.32, "Sr": -2.79}, "in_equilibrium_with": ["solid ZnO from the Materials Project", "solid Sr₃MoO₆ (structure by analogy)", "solid SrMoO₄ from the Materials Project", "solid La₂O₃ from the Materials Project", "solid Sr₄Zn₅₁ from the Materials Project"]}, "unpaired_electrons": {"+1": 0, "0": 1}, "capture_of_a_carrier": {"charge_before": 0, "captures": "hole", "zero_phonon_line_eV": 3.03, "relaxation_energy_eV": 0.78, "mean_phonon_energy_meV": 73, "huang_rhys_factor": 10.6, "classical_barrier_to_nonradiative_capture_eV": 1.61, "emission_peak_if_radiative_eV": 2.24, "emission_width_at_300_K_eV": 0.6}}, "ground_state": {"method": "r²SCAN", "program": "our DFT code", "energy_above_hull_meV_per_atom": 3, "magnetic_order": "none"}, "notes_on_the_results": {"notes": ["Aligned by the mean electrostatic potential, HSE06's valence-band top lies 0.89 eV below r²SCAN's, and its conduction-band bottom 0.24 eV above r²SCAN's, whose gap is 2.52 eV with the supercell's settings. Unless it is said below, a deep level stays put while those edges move, so its depth changes by that edge's shift.", "At the level (+1/0) the electron is localised on a single Mo (one with 6 O neighbours). Its energy is taken from the orbital that it fills, in the distorted cell with that orbital empty, since r²SCAN would spread it out, and moves with the conduction-band bottom from r²SCAN to HSE06. It isn't known whether the defect can turn negative, since no starting structure put a second electron into the first one's distortion.", "At a charge of +1, it has 12 O at 2.50 to 3.07 Å, where Sr had 12 O at 2.59 to 3.05 Å. At a charge of 0 the defect has the localised electron. 70% of its orbital is on one Mo, with 13% in all on two O nearby. The Mo's 6 bonds to O, of 1.89 to 1.95 Å, change by between −0.01 and +0.08 Å.", "These energies put the crystal 3 meV per atom above its competing phases of other formulas, which is within the functional's error, so it is taken as level with them, which narrows the chemical potentials' range or fixes them.", "At a charge of 0 the defect can capture a hole from the valence-band top, which frees 3.03 eV. The atoms then move, by 1.8 amu^½ Å in mass-weighted distance, and give 0.78 eV to phonons, so the emission peaks at 2.24 eV. Of that relaxation, 0.35 eV is the correction for the cell's size, mostly for the ions' polarisation beyond it. The motion and its forces are only those within the cell. By the forces that set off that motion, the phonons' mean energy is 73 meV, and so the Huang–Rhys factor is 11. That makes the band 0.56 eV wide at half its height in the cold, and 0.60 eV at 300 K. The two states' parabolas cross 1.6 eV up, which is the classical barrier to capture without light. Any error in HSE06's gap passes into these energies. Stiff modes rule the phonons' mean energy, so the Huang–Rhys factor is a lower bound. The hole is taken from its band's edge, though by this method it first traps itself in this crystal, by 0.40 eV, which would lower the zero-phonon line by as much. In our tests in GaN, this method's emission peaks were 0.15 to 0.9 eV too low.", "Where La has a partly filled d or f shell, its levels are less sure, since r²SCAN misplaces such a shell. At a charge of −1 the extra electrons spread widely from each of the search's usual starting structures that settled in PBEsol, whose conduction band lies too low. So four distorted starting structures were relaxed again at a k-point where that band lies 0.05 eV higher. None gave a settled structure with those electrons localised in the gap. A DX centre isn't ruled out.", "By this method an electron also traps itself in the perfect crystal, by 0.37 eV, so no more than the rest of its depth binds it to the defect.", "O₂ is taken as no richer than at 1000 K and 1 bar, and all else is at 0 K. With the Fermi level less than 2.96 eV above the valence-band top its energy is below zero, so it would form until it had pushed the Fermi level back."], "on_the_method": {"known_error": "Twenty donors' levels were 0.15 eV from measured ones on average, but the seven deeper than 0.1 eV were 0.4 off and the worst 1.4; formation energies were 0.5 eV off for Schottky and Frenkel pairs, nearly all in halides, and a like calculation of neutral oxygen vacancies was 0.8 eV off."}}, "run_times": {"this_property": ["Our DFT code, r²SCAN single point (10 atoms, 4×4×4 k-mesh): 12 s on 4 vCPUs (AMD EPYC 7R43).", "Our DFT code, HSE06 single point with band energies (10 atoms, 4×4×4 k-mesh, bands at 4 k-points): 35 s on 16 vCPUs (AMD EPYC).", "Our DFT code, r²SCAN single point with band energies (10 atoms, 6×6×6 k-mesh, bands at 4 k-points): 8 s on 4 vCPUs (AMD EPYC).", "Our DFT code, r²SCAN DFPT Γ-point phonons, permittivity and Born charges with their ground state (10 atoms, 5×5×5 k-mesh, further k-points of its own for the field's response): 21 s on 16 vCPUs (AMD EPYC).", "pydefect, finite-size charge corrections, 16 runs: 2 to 4 s each on 4 vCPUs (AMD EPYC), summing to 41 s.", "Its runs, timed or not, include those on the perfect crystal, and any on an element, but not those behind its hull of competing phases."]}}